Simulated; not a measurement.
{"formula": "C6H3Li2N3O7", "space_group": "P2_1", "property": "band gap", "method": {"name": "HSE06, without phonons or spin–orbit coupling, but for the values that name the coupling", "program": "dft"}, "notes": ["Coordinates of k are in the reciprocal axes of the conventional cell."], "caution": "The crystal's structure or ground state is in some doubt; see the notes after the results.", "values": {"band_gap_eV": 4.27, "gap_type": "indirect", "valence_top_at": "zone-boundary point k = (0.5, 0, 0)", "conduction_bottom_at": "zone-boundary point k = (0, 0, 0.5)", "least_direct_gap_eV": 4.43, "least_direct_gap_at": "zone-boundary point k = (0.5, 0, −0.5)", "band_gap_with_spin_orbit_eV": 4.27}, "structure": {"cell": {"a": 4.637, "b": 15.447, "c": 5.984, "beta": 96.22}, "sites": [["Li", "2a", 0.1692, 0, 0.3032], ["Li", "2a", 0.2663, 0.9301, 0.8617], ["C", "2a", -0.0008, 0.261, 0.0615], ["C", "2a", 0.1037, 0.1764, 0.1024], ["C", "2a", 0.0597, 0.3234, 0.8754], ["C", "2a", 0.1444, 0.6689, 0.5857], ["C", "2a", 0.2541, 0.7518, 0.6304], ["C", "2a", 0.2954, 0.1227, 0.9631], ["O", "2a", 0.0812, 0.8911, 0.1407], ["O", "2a", -0.0097, 0.4705, 0.4049], ["O", "2a", 0.3112, 0.0446, 1.0066], ["O", "2a", 0.2507, 0.3038, 0.744], ["O", "2a", 0.4282, 0.1602, 0.8147], ["O", "2a", 0.3659, 0.4154, 0.2729], ["O", "2a", 0.4146, 0.491, 0.5815], ["N", "2a", -0.0278, 0.6321, 0.7203], ["N", "2a", 0.1824, 0.7961, 0.8049], ["N", "2a", 0.2616, 0.4588, 0.4197], ["H", "2a", 0.2006, 0.6321, 0.4426], ["H", "2a", 0.3428, 0.2367, 0.7814], ["H", "2a", 0.4002, 0.7832, 0.5257]], "relaxed_in": "r²SCAN+rVV10", "starting_structure": "a measured one from the Crystallography Open Database"}, "ground_state": {"method": "r²SCAN+rVV10", "program": "dft", "energy_above_hull_meV_per_atom": 351, "band_gap_eV": 2.84, "magnetic_order": "none"}, "notes_on_the_results": {"notes": ["Spin–orbit coupling doesn't change the gap in r²SCAN on this structure, and so is taken not to change HSE06's.", "The remaining notes are on the crystal's structure and ground state.", "Its volume ends 5% smaller than in the measured structure from which it began."], "on_the_method": {"known_error": "In our tests on crystals other than halides to which it gave 4 to 6 eV, HSE06 missed 14 measured band gaps by 0.4 eV on average, nearly always too narrow, and 28 edges of absorption by as much, either way."}}, "run_times": {"this_property": ["HSE06 single point with band energies (42 atoms, 20 k-points, bands at 8 k-points): 85 s on 16 vCPUs (AMD EPYC).", "r²SCAN single point (42 atoms, 20 k-points): 26 s on 4 vCPUs (AMD EPYC).", "r²SCAN single point (42 atoms, 96 k-points): 25 s on 16 vCPUs (AMD EPYC).", "r²SCAN single point with band energies, 3 runs (42 atoms, 20 k-points): from 11 s (bands at 10 k-points) to 26 s (bands at 80 k-points) on 16 vCPUs (AMD EPYC), summing to 56 s.", "r²SCAN+SOC single point with band energies (42 atoms, 20 k-points, with a search for the band edges over many further k-points): 89 s on 16 vCPUs (AMD EPYC).", "Together these used 70 vCPU-minutes.", "Of these, the runs added for a study of the band edges with spin–orbit coupling (methods run: r²SCAN, r²SCAN+SOC) used 47 vCPU-minutes.", "A calculation may also rest on runs that weren't added for it."]}}